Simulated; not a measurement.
{"series": "Cr on Ge's site in Ge, at each charge, as a scatterer of heat", "what_changes": "the charge", "about": "These values are gathered from the members' own records, and the series may have further members that aren't given here. A pair of members is compared in the methods that have both. The methods disagree on it if two put it in opposite orders, each by more than any stated margin, and it's otherwise too close to tell if one is within that margin. Signs are counted likewise. A percentage is null where the mean size is within the margin. Agreement between methods doesn't show that they're right.", "quantities": [{"quantity": "the thermal resistivity that 1e20 defects per cm³ add at 300 K, in m K/kW", "methods_and_checks": ["Each value is from VASP's force constants in that method, our T-matrix for one defect, and phono3py's Boltzmann equation, with our own sum over the three lowest branches. HSE06 and PBEsol take part of their force constants from r²SCAN, so the three aren't independent. Scattering by free carriers is left out, and for dopants that give them the measured added resistivity is typically four times r²SCAN's. For other impurities r²SCAN's is typically off by a factor of 1.6, either way. Both missed our pass mark of 1.5. Defects nearly always lower the conductivity, so the tally of signs says little here."], "members": [{"member": "a charge of 0", "r²SCAN": 10.5, "HSE06": 11.5, "PBEsol": 13.5}, {"member": "a charge of −1", "r²SCAN": 29.4, "PBEsol": 33.3}], "agreement": {"all methods": {"on_each_member's_sign": {"agree": 2, "disagree": 0}, "on_each_pair's_order": {"agree": 1, "disagree": 0}}, "PBEsol against r²SCAN": {"on_each_member's_sign": {"agree": 2, "disagree": 0}, "on_each_pair's_order": {"agree": 1, "disagree": 0}, "mean_difference": 3.45, "mean_absolute_difference_as_percent_of_the_mean_size": 17.3, "mean_absolute_difference_in_changes_between_members_as_percent_of_their_mean_size": 4.8}}}, {"quantity": "the fall in the conductivity, as a mean over directions, at 300 K with 1e20 defects per cm³, in per cent", "methods_and_checks": ["Each value is from VASP's force constants in that method, our T-matrix for one defect, and phono3py's Boltzmann equation, with our own sum over the three lowest branches. HSE06 and PBEsol take part of their force constants from r²SCAN, so the three aren't independent. Scattering by free carriers is left out, and for dopants that give them the measured added resistivity is typically four times r²SCAN's. For other impurities r²SCAN's is typically off by a factor of 1.6, either way. Both missed our pass mark of 1.5. Defects nearly always lower the conductivity, so the tally of signs says little here."], "members": [{"member": "a charge of 0", "r²SCAN": 37.8, "HSE06": 42.3, "PBEsol": 39.5}, {"member": "a charge of −1", "r²SCAN": 63.0, "PBEsol": 61.7}], "agreement": {"margin": 1.0, "all methods": {"on_each_member's_sign": {"agree": 2, "disagree": 0}, "on_each_pair's_order": {"agree": 1, "disagree": 0}}, "PBEsol against r²SCAN": {"on_each_member's_sign": {"agree": 2, "disagree": 0}, "on_each_pair's_order": {"agree": 1, "disagree": 0}, "mean_difference": 0.2, "mean_absolute_difference_as_percent_of_the_mean_size": 3.0, "mean_absolute_difference_in_changes_between_members_as_percent_of_their_mean_size": 11.9}}}, {"quantity": "the guest's mean stiffness against being moved alone, as a change in per cent from that of the atom that it replaces", "methods_and_checks": ["Each value is from VASP's force constants in that method, our T-matrix for one defect, and phono3py's Boltzmann equation, with our own sum over the three lowest branches. HSE06 and PBEsol take part of their force constants from r²SCAN, so the three aren't independent. Scattering by free carriers is left out, and for dopants that give them the measured added resistivity is typically four times r²SCAN's. For other impurities r²SCAN's is typically off by a factor of 1.6, either way. Both missed our pass mark of 1.5."], "members": [{"member": "a charge of 0", "r²SCAN": -12.0, "HSE06": -24.0, "PBEsol": -4.0}, {"member": "a charge of −1", "r²SCAN": -11.0, "PBEsol": -3.0}], "agreement": {"margin": 2.0, "all methods": {"on_each_member's_sign": {"agree": 2, "disagree": 0}, "on_each_pair's_order": {"agree": 0, "disagree": 0, "too_close_to_tell": 1}}, "PBEsol against r²SCAN": {"on_each_member's_sign": {"agree": 2, "disagree": 0}, "on_each_pair's_order": {"agree": 0, "disagree": 0, "too_close_to_tell": 1}, "mean_difference": 8.0, "mean_absolute_difference_as_percent_of_the_mean_size": 69.6, "mean_absolute_difference_in_changes_between_members_as_percent_of_their_mean_size": null}}}]}